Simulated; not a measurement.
{"material": "amorphous Zr₀.₈Mg₀.₂O₁.₈ on GaN", "family": "amorphous insulators on GaN and silicon carbide", "design": {"channel": "GaN", "host": "Zr", "guest": "Mg", "share": 0.2, "nitrogen": 0}, "what": "one periodic stack of amorphous Zr₀.₈Mg₀.₂O₁.₈ and GaN(0001), with two interfaces", "formula": "Ga120Mg8Zr32H18N120O81", "method": "Quenched from the melt with the learned potential PET-MAD, and partly relaxed in r²SCAN with the channel's inner planes held. The barriers use this stack's line-up, HSE06 edges for the channel, and dielectric-dependent PBE0 edges for the vibrating glass. The channel is two mirrored halves, whose backs are capped with hydrogen and face each other across a gap.", "check_against_measurements": {"summary": "Barriers for holes were compared with 18 photoemission values from three groups, mostly of simple oxides on GaN. A change of insulator within one group's values was 0.63 eV off, against 1.03 eV for predicting no change, but among the metal oxides alone it was hardly better than predicting no change. Barriers for electrons failed the same check (1.6 eV off, no better than no change), and oxynitrides, the interface's own dipole and the other properties are unchecked.", "properties": {"barrier for holes": {"bar": "missed, with an error in a change of 0.63 eV, where 0.5 was allowed and predicting no change gives 1.03", "least_change_taken_as_resolved": "0.65 eV"}}, "failed": {"barrier for electrons": "an error in a change of 1.63 eV, against a bar of 0.50 and 1.60 for predicting no change"}}, "known_limit": "Against 12 measured cases on GaN and SiC, ten of this method's conduction edges were within about 0.8 eV, as often high as low. MgO's was about 3 eV too low, and that of an oxide of Al and Ti 1.5 eV too high. So a change in the barrier for electrons between insulators was no better than predicting none.", "caveats": ["By our own rule, a cell is partly crystallised if its cations' strongest Bragg peak is over half a perfect crystal's. Glassy ones have 0.15 to 0.4 of it, and some lie between.", "The hybrid's gaps of these glasses can miss those of real films by about 2 eV either way. Silica's is 9.9 eV against a measured 8.9 (Afanas'ev and Stesmans, 2000), and MgO's barriers on GaN are 2.3 eV for holes and 0.1 for electrons, against a measured 1.2 and 2.8 (Supardan and colleagues, 2019)."], "against_photoemission": "This very pair wasn't compared. In the check's ZrO₂ on GaN, the insulator's conduction edge over the channel's valence edge is 0.32 eV below one group's measured value, and the barrier for holes is 0.75 eV above one group's measured value. This design may miss by another amount.", "quench_ps": 13.8, "partly_crystallised": false, "strongest_bragg_peak_of_the_cations": 0.22, "barriers_ev": {"electrons": 1.296, "holes": 1.426}, "r2scan_gap_at_one_k_point_ev": 2.336, "largest_force_left_ev_angstrom": 0.07, "structure_from_learned_potential": {"lattice_angstrom": [[9.567, 5.524, 0.0], [-9.567, 5.524, 0.0], [0.0, 0.0, 45.467]], "sites_fractional": [["Ga", 0.9977, 0.4988, 0.6171], ["Ga", 0.1621, 0.831, 0.6173], ["Ga", 0.0014, 0.0022, 0.6168], ["Ga", 0.1669, 0.3329, 0.6152], ["Ga", 0.3285, 0.6664, 0.617], ["Ga", 0.3334, 0.1687, 0.6169], ["Ga", 0.5014, 0.4972, 0.616], ["Ga", 0.6598, 0.8308, 0.6163], ["Ga", 0.5012, 0.0006, 0.6179], ["Ga", 0.661, 0.326, 0.6157], ["Ga", 0.8311, 0.6685, 0.6167], ["Ga", 0.8295, 0.1667, 0.6178], ["N", 0.1625, 0.6657, 0.6026], ["N", 0.3316, 0.9987, 0.6048], ["N", 0.1663, 0.1658, 0.6019], ["N", 0.3353, 0.5022, 0.6037], ["N", 0.4948, 0.8319, 0.6025], ["N", 0.4981, 0.3317, 0.6015], ["N", 0.665, 0.6669, 0.6023], ["N", 0.831, 0.999, 0.6047], ["N", 0.6654, 0.1626, 0.6018], ["N", 0.8295, 0.4989, 0.6044], ["N", 0.9982, 0.8339, 0.6027], ["N", 0.9973, 0.3321, 0.6029], ["Ga", 0.1662, 0.6666, 0.5599], ["Ga", 0.3335, 0.9999, 0.5607], ["Ga", 0.1669, 0.1663, 0.5596], ["Ga", 0.334, 0.5008, 0.5601], ["Ga", 0.4991, 0.8333, 0.5599], ["Ga", 0.4996, 0.333, 0.5594], ["Ga", 0.6666, 0.6667, 0.5597], ["Ga", 0.8332, 0.0002, 0.5606], ["Ga", 0.6666, 0.1657, 0.5596], ["Ga", 0.8329, 0.4999, 0.5604], ["Ga", 1.0, 0.8336, 0.5599], ["Ga", 0.9992, 0.333, 0.5601], ["N", 0.0, 0.5, 0.5459], ["N", 0.1667, 0.8333, 0.5459], ["N", 0.0, 0.0, 0.5459], ["N", 0.1667, 0.3333, 0.5459], ["N", 0.3333, 0.6667, 0.5459], ["N", 0.3333, 0.1667, 0.5459], ["N", 0.5, 0.5, 0.5459], ["N", 0.6667, 0.8333, 0.5459], ["N", 0.5, 0.0, 0.5459], ["N", 0.6667, 0.3333, 0.5459], ["N", 0.8333, 0.6667, 0.5459], ["N", 0.8333, 0.1667, 0.5459], ["Ga", 0.0, 0.5, 0.5029], ["Ga", 0.1667, 0.8333, 0.5029], ["Ga", 0.0, 0.0, 0.5029], ["Ga", 0.1667, 0.3333, 0.5029], ["Ga", 0.3333, 0.6667, 0.5029], ["Ga", 0.3333, 0.1667, 0.5029], ["Ga", 0.5, 0.5, 0.5029], ["Ga", 0.6667, 0.8333, 0.5029], ["Ga", 0.5, 0.0, 0.5029], ["Ga", 0.6667, 0.3333, 0.5029], ["Ga", 0.8333, 0.6667, 0.5029], ["Ga", 0.8333, 0.1667, 0.5029], ["N", 0.1667, 0.6667, 0.4888], ["N", 0.3333, 1.0, 0.4888], ["N", 0.1667, 0.1667, 0.4888], ["N", 0.3333, 0.5, 0.4888], ["N", 0.5, 0.8333, 0.4888], ["N", 0.5, 0.3333, 0.4888], ["N", 0.6667, 0.6667, 0.4888], ["N", 0.8333, 1.0, 0.4888], ["N", 0.6667, 0.1667, 0.4888], ["N", 0.8333, 0.5, 0.4888], ["N", 0.0, 0.8333, 0.4888], ["N", 1.0, 0.3333, 0.4888], ["Ga", 0.1667, 0.6667, 0.4457], ["Ga", 0.3333, 1.0, 0.4457], ["Ga", 0.1667, 0.1667, 0.4457], ["Ga", 0.3333, 0.5, 0.4457], ["Ga", 0.5, 0.8333, 0.4457], ["Ga", 0.5, 0.3333, 0.4457], ["Ga", 0.6667, 0.6667, 0.4457], ["Ga", 0.8333, 1.0, 0.4457], ["Ga", 0.6667, 0.1667, 0.4457], ["Ga", 0.8333, 0.5, 0.4457], ["Ga", 0.0, 0.8333, 0.4457], ["Ga", 1.0, 0.3333, 0.4457], ["N", 0.0, 0.5, 0.4317], ["N", 0.1667, 0.8333, 0.4317], ["N", 0.0, 0.0, 0.4317], ["N", 0.1667, 0.3333, 0.4317], ["N", 0.3333, 0.6667, 0.4317], ["N", 0.3333, 0.1667, 0.4317], ["N", 0.5, 0.5, 0.4317], ["N", 0.6667, 0.8333, 0.4317], ["N", 0.5, 0.0, 0.4317], ["N", 0.6667, 0.3333, 0.4317], ["N", 0.8333, 0.6667, 0.4317], ["N", 0.8333, 0.1667, 0.4317], ["Ga", 0.0, 0.5, 0.3886], ["Ga", 0.1667, 0.8333, 0.3886], ["Ga", 0.0, 0.0, 0.3886], ["Ga", 0.1667, 0.3333, 0.3886], ["Ga", 0.3333, 0.6667, 0.3886], ["Ga", 0.3333, 0.1667, 0.3886], ["Ga", 0.5, 0.5, 0.3886], ["Ga", 0.6667, 0.8333, 0.3886], ["Ga", 0.5, 0.0, 0.3886], ["Ga", 0.6667, 0.3333, 0.3886], ["Ga", 0.8333, 0.6667, 0.3886], ["Ga", 0.8333, 0.1667, 0.3886], ["N", 0.1667, 0.6667, 0.3745], ["N", 0.3333, 1.0, 0.3745], ["N", 0.1667, 0.1667, 0.3745], ["N", 0.3333, 0.5, 0.3745], ["N", 0.5, 0.8333, 0.3745], ["N", 0.5, 0.3333, 0.3745], ["N", 0.6667, 0.6667, 0.3745], ["N", 0.8333, 1.0, 0.3745], ["N", 0.6667, 0.1667, 0.3745], ["N", 0.8333, 0.5, 0.3745], ["N", 0.0, 0.8333, 0.3745], ["N", 1.0, 0.3333, 0.3745], ["H", 0.3333, 1.0, 0.3521], ["H", 0.1667, 0.1667, 0.3521], ["H", 0.3333, 0.5, 0.3521], ["H", 0.5, 0.8333, 0.3521], ["H", 0.6667, 0.6667, 0.3521], ["H", 0.6667, 0.1667, 0.3521], ["H", 0.8333, 0.5, 0.3521], ["H", 0.0, 0.8333, 0.3521], ["H", 1.0, 0.3333, 0.3521], ["Ga", 0.0007, 0.4966, 0.9997], ["Ga", 0.1646, 0.8279, 0.9989], ["Ga", 0.0012, 0.9987, 0.0011], ["Ga", 0.1652, 0.3312, 0.9997], ["Ga", 0.3339, 0.6645, 0.001], ["Ga", 0.3312, 0.1623, 0.9999], ["Ga", 0.4976, 0.4963, 0.999], ["Ga", 0.6659, 0.8284, 0.9998], ["Ga", 0.5015, 0.998, 0.9991], ["Ga", 0.6654, 0.3293, 0.0013], ["Ga", 0.8321, 0.6619, 0.9994], ["Ga", 0.8335, 0.1642, 0.0011], ["N", 0.1667, 0.663, 0.0142], ["N", 0.3325, 0.9956, 0.013], ["N", 0.1668, 0.1646, 0.0144], ["N", 0.3327, 0.496, 0.0141], ["N", 0.5022, 0.833, 0.014], ["N", 0.497, 0.33, 0.0137], ["N", 0.6653, 0.6622, 0.0136], ["N", 0.8322, 0.9956, 0.0141], ["N", 0.6656, 0.1635, 0.0149], ["N", 0.8334, 0.4977, 0.0142], ["N", 0.9982, 0.8296, 0.0138], ["N", 0.0001, 0.3309, 0.0144], ["Ga", 0.1666, 0.6662, 0.0569], ["Ga", 0.3334, 0.9993, 0.0564], ["Ga", 0.167, 0.1667, 0.0571], ["Ga", 0.3335, 0.4992, 0.0569], ["Ga", 0.5007, 0.8338, 0.0569], ["Ga", 0.4994, 0.3332, 0.0568], ["Ga", 0.6666, 0.6661, 0.0567], ["Ga", 0.8331, 0.9993, 0.0571], ["Ga", 0.6663, 0.1661, 0.0573], ["Ga", 0.8338, 0.5002, 0.057], ["Ga", 0.9999, 0.8326, 0.0568], ["Ga", 0.0004, 0.3335, 0.0571], ["N", 0.0, 0.5, 0.0712], ["N", 0.1667, 0.8333, 0.0712], ["N", 0.0, 0.0, 0.0712], ["N", 0.1667, 0.3333, 0.0712], ["N", 0.3333, 0.6667, 0.0712], ["N", 0.3333, 0.1667, 0.0712], ["N", 0.5, 0.5, 0.0712], ["N", 0.6667, 0.8333, 0.0712], ["N", 0.5, 0.0, 0.0712], ["N", 0.6667, 0.3333, 0.0712], ["N", 0.8333, 0.6667, 0.0712], ["N", 0.8333, 0.1667, 0.0712], ["Ga", 0.0, 0.5, 0.1142], ["Ga", 0.1667, 0.8333, 0.1142], ["Ga", 0.0, 0.0, 0.1142], ["Ga", 0.1667, 0.3333, 0.1142], ["Ga", 0.3333, 0.6667, 0.1142], ["Ga", 0.3333, 0.1667, 0.1142], ["Ga", 0.5, 0.5, 0.1142], ["Ga", 0.6667, 0.8333, 0.1142], ["Ga", 0.5, 0.0, 0.1142], ["Ga", 0.6667, 0.3333, 0.1142], ["Ga", 0.8333, 0.6667, 0.1142], ["Ga", 0.8333, 0.1667, 0.1142], ["N", 0.1667, 0.6667, 0.1283], ["N", 0.3333, 1.0, 0.1283], ["N", 0.1667, 0.1667, 0.1283], ["N", 0.3333, 0.5, 0.1283], ["N", 0.5, 0.8333, 0.1283], ["N", 0.5, 0.3333, 0.1283], ["N", 0.6667, 0.6667, 0.1283], ["N", 0.8333, 1.0, 0.1283], ["N", 0.6667, 0.1667, 0.1283], ["N", 0.8333, 0.5, 0.1283], ["N", 0.0, 0.8333, 0.1283], ["N", 1.0, 0.3333, 0.1283], ["Ga", 0.1667, 0.6667, 0.1714], ["Ga", 0.3333, 1.0, 0.1714], ["Ga", 0.1667, 0.1667, 0.1714], ["Ga", 0.3333, 0.5, 0.1714], ["Ga", 0.5, 0.8333, 0.1714], ["Ga", 0.5, 0.3333, 0.1714], ["Ga", 0.6667, 0.6667, 0.1714], ["Ga", 0.8333, 1.0, 0.1714], ["Ga", 0.6667, 0.1667, 0.1714], ["Ga", 0.8333, 0.5, 0.1714], ["Ga", 0.0, 0.8333, 0.1714], ["Ga", 1.0, 0.3333, 0.1714], ["N", 0.0, 0.5, 0.1854], ["N", 0.1667, 0.8333, 0.1854], ["N", 0.0, 0.0, 0.1854], ["N", 0.1667, 0.3333, 0.1854], ["N", 0.3333, 0.6667, 0.1854], ["N", 0.3333, 0.1667, 0.1854], ["N", 0.5, 0.5, 0.1854], ["N", 0.6667, 0.8333, 0.1854], ["N", 0.5, 0.0, 0.1854], ["N", 0.6667, 0.3333, 0.1854], ["N", 0.8333, 0.6667, 0.1854], ["N", 0.8333, 0.1667, 0.1854], ["Ga", 0.0, 0.5, 0.2285], ["Ga", 0.1667, 0.8333, 0.2285], ["Ga", 0.0, 0.0, 0.2285], ["Ga", 0.1667, 0.3333, 0.2285], ["Ga", 0.3333, 0.6667, 0.2285], ["Ga", 0.3333, 0.1667, 0.2285], ["Ga", 0.5, 0.5, 0.2285], ["Ga", 0.6667, 0.8333, 0.2285], ["Ga", 0.5, 0.0, 0.2285], ["Ga", 0.6667, 0.3333, 0.2285], ["Ga", 0.8333, 0.6667, 0.2285], ["Ga", 0.8333, 0.1667, 0.2285], ["N", 0.1667, 0.6667, 0.2426], ["N", 0.3333, 1.0, 0.2426], ["N", 0.1667, 0.1667, 0.2426], ["N", 0.3333, 0.5, 0.2426], ["N", 0.5, 0.8333, 0.2426], ["N", 0.5, 0.3333, 0.2426], ["N", 0.6667, 0.6667, 0.2426], ["N", 0.8333, 1.0, 0.2426], ["N", 0.6667, 0.1667, 0.2426], ["N", 0.8333, 0.5, 0.2426], ["N", 0.0, 0.8333, 0.2426], ["N", 1.0, 0.3333, 0.2426], ["H", 0.3333, 1.0, 0.265], ["H", 0.1667, 0.1667, 0.265], ["H", 0.3333, 0.5, 0.265], ["H", 0.5, 0.8333, 0.265], ["H", 0.6667, 0.6667, 0.265], ["H", 0.6667, 0.1667, 0.265], ["H", 0.8333, 0.5, 0.265], ["H", 0.0, 0.8333, 0.265], ["H", 1.0, 0.3333, 0.265], ["Zr", 0.477, 0.6502, 0.9326], ["Zr", 0.2596, 0.0972, 0.8125], ["O", 0.6195, 0.5204, 0.7137], ["O", 0.5282, 0.1024, 0.7599], ["Mg", 0.8265, 0.324, 0.9402], ["Zr", 0.6502, 0.6647, 0.6817], ["O", 0.9531, 0.7961, 0.7643], ["O", 0.5239, 0.9895, 0.6581], ["O", 0.5257, 0.8378, 0.9108], ["Zr", 0.4733, 0.8185, 0.685], ["O", 0.8237, 0.4799, 0.9143], ["Zr", 0.6482, 0.4595, 0.9313], ["O", 0.3497, 0.9907, 0.8967], ["O", 0.6418, 0.625, 0.9053], ["O", 0.0298, 0.0118, 0.6577], ["O", 0.2278, 0.8019, 0.7627], ["O", 0.1238, 0.8031, 0.658], ["O", 0.3635, 0.6651, 0.9617], ["Zr", 0.683, 0.3164, 0.7501], ["O", 0.2708, 0.1072, 0.8574], ["Mg", 0.9417, 0.0577, 0.8777], ["O", 0.573, 0.4114, 0.8579], ["O", 0.343, 0.6708, 0.7963], ["O", 0.5535, 0.6209, 0.8349], ["O", 0.4761, 0.6483, 0.7063], ["O", 0.6295, 0.9723, 0.7097], ["O", 0.6381, 0.7307, 0.7559], ["O", 0.7786, 0.8263, 0.8069], ["O", 0.1318, 0.8651, 0.8344], ["Zr", 0.8667, 0.8538, 0.9343], ["O", 0.6178, 0.7965, 0.6564], ["O", 0.3207, 0.1532, 0.9584], ["O", 0.5391, 0.4901, 0.6562], ["O", 0.4524, 0.1201, 0.7039], ["Mg", 0.8565, 0.0282, 0.8047], ["O", 0.7167, 0.1753, 0.9087], ["O", 0.7415, 0.2804, 0.7919], ["O", 0.8056, 0.9592, 0.9085], ["O", 0.1416, 0.7232, 0.8952], ["Zr", 0.1789, 0.1902, 0.6832], ["O", 0.6609, 0.327, 0.9609], ["O", 0.835, 0.5198, 0.7565], ["Zr", 0.0495, 0.9977, 0.7553], ["O", 0.0316, 0.652, 0.8008], ["O", 0.675, 0.8244, 0.9576], ["Zr", 0.6954, 0.6237, 0.8618], ["O", 0.0789, 0.0356, 0.9011], ["O", 0.4839, 0.2263, 0.818], ["O", 0.3154, 0.8214, 0.7075], ["O", 0.8892, 0.4056, 0.8494], ["Zr", 0.0073, 0.3047, 0.7427], ["Zr", 0.2438, 0.775, 0.8102], ["Mg", 0.7736, 0.66, 0.7434], ["O", 0.8278, 0.701, 0.6573], ["O", 0.138, 0.797, 0.9596], ["Mg", 0.0036, 0.3298, 0.6738], ["O", 0.1634, 0.315, 0.9596], ["O", 0.8114, 0.2395, 0.7307], ["O", 0.6038, 0.1303, 0.852], ["O", 0.3519, 0.3219, 0.7088], ["Zr", 0.9331, 0.7766, 0.813], ["O", 0.8643, 0.1042, 0.8435], ["O", 0.8221, 0.1598, 0.961], ["Zr", 0.1856, 0.186, 0.9351], ["O", 0.2286, 0.3781, 0.7538], ["O", 0.7624, 0.5702, 0.8184], ["Zr", 0.3521, 0.9927, 0.7374], ["O", 0.987, 0.4876, 0.9592], ["O", 0.8179, 0.8144, 0.71], ["O", 0.0206, 0.71, 0.7119], ["O", 0.8237, 0.1863, 0.6588], ["O", 0.0483, 0.0157, 0.8023], ["O", 0.1891, 0.4342, 0.8395], ["Zr", 0.8182, 0.2311, 0.8673], ["Zr", 0.1406, 0.6567, 0.6845], ["O", 0.364, 0.9797, 0.806], ["Zr", 0.0104, 0.649, 0.9328], ["Mg", 0.8787, 0.4599, 0.8101], ["Zr", 0.6799, 0.012, 0.9338], ["O", 0.0819, 0.5085, 0.7201], ["O", 0.0103, 0.4972, 0.6579], ["Zr", 0.5754, 0.7456, 0.797], ["O", 0.6167, 0.2692, 0.6539], ["O", 0.0517, 0.4429, 0.7787], ["Zr", 0.4421, 0.4873, 0.7388], ["O", 0.2836, 0.3215, 0.9011], ["O", 0.0436, 0.2329, 0.7058], ["Zr", 0.0455, 0.6254, 0.7527], ["O", 0.5137, 0.5078, 0.9575], ["O", 0.5481, 0.3889, 0.7646], ["O", 0.8934, 0.7994, 0.8572], ["O", 0.6366, 0.9555, 0.7962], ["Zr", 0.9906, 0.8435, 0.684], ["O", 0.957, 0.7762, 0.9091], ["O", 0.1214, 0.0107, 0.7121], ["Zr", 0.5268, 0.4237, 0.81], ["Zr", 0.1911, 0.4095, 0.8818], ["Zr", 0.579, 0.0986, 0.8058], ["Zr", 0.5153, 0.3242, 0.6844], ["Zr", 0.6673, 0.1537, 0.6869], ["O", 0.008, 0.0055, 0.9598], ["Zr", 0.3507, 0.8007, 0.8896], ["O", 0.6868, 0.3358, 0.7054], ["O", 0.998, 0.2617, 0.8916], ["O", 0.9148, 0.0758, 0.759], ["Zr", 0.1231, 0.8987, 0.8798], ["O", 0.4515, 0.5321, 0.7841], ["O", 0.1575, 0.3218, 0.6552], ["Mg", 0.4482, 0.1117, 0.9359], ["O", 0.5168, 0.2773, 0.9099], ["O", 0.353, 0.7919, 0.848], ["O", 0.3345, 0.1975, 0.657], ["O", 0.3076, 0.6805, 0.6576], ["Mg", 0.7365, 0.9206, 0.7356], ["O", 0.8272, 0.6588, 0.9576], ["O", 0.2538, 0.0741, 0.764], ["O", 0.3048, 0.3036, 0.8102], ["Zr", 0.2405, 0.4554, 0.7969], ["O", 0.5165, 0.0073, 0.9583], ["O", 0.3106, 0.596, 0.9018], ["Zr", 0.4754, 0.2011, 0.8686]]}, "structure_after_r2scan": {"lattice_angstrom": [[9.567, 5.524, 0.0], [-9.567, 5.524, 0.0], [0.0, 0.0, 45.467]], "sites_fractional": [["Ga", 0.9986, 0.4994, 0.6171], ["Ga", 0.1623, 0.8312, 0.6173], ["Ga", 0.0014, 0.0017, 0.6168], ["Ga", 0.1664, 0.3331, 0.6155], ["Ga", 0.3294, 0.6672, 0.6174], ["Ga", 0.3333, 0.1687, 0.6168], ["Ga", 0.5018, 0.4972, 0.6163], ["Ga", 0.6598, 0.8303, 0.6167], ["Ga", 0.5019, 0.0007, 0.6183], ["Ga", 0.661, 0.3259, 0.6158], ["Ga", 0.8315, 0.6685, 0.617], ["Ga", 0.8307, 0.1681, 0.6183], ["N", 0.1636, 0.6664, 0.6026], ["N", 0.3324, 0.9989, 0.6048], ["N", 0.166, 0.1661, 0.602], ["N", 0.3354, 0.5024, 0.6039], ["N", 0.4956, 0.8323, 0.6027], ["N", 0.4984, 0.3319, 0.6015], ["N", 0.6655, 0.667, 0.6025], ["N", 0.8309, 0.9994, 0.605], ["N", 0.6662, 0.1627, 0.602], ["N", 0.8298, 0.499, 0.6044], ["N", 0.9983, 0.8338, 0.6027], ["N", 0.9975, 0.3325, 0.6028], ["Ga", 0.1664, 0.6668, 0.56], ["Ga", 0.3337, 0.9999, 0.5609], ["Ga", 0.1668, 0.1665, 0.5596], ["Ga", 0.3341, 0.5009, 0.5603], ["Ga", 0.4992, 0.8335, 0.5601], ["Ga", 0.4997, 0.3331, 0.5594], ["Ga", 0.6667, 0.6668, 0.5599], ["Ga", 0.833, 0.0003, 0.5608], ["Ga", 0.6666, 0.1656, 0.5598], ["Ga", 0.8329, 0.5, 0.5605], ["Ga", 0.9999, 0.8335, 0.56], ["Ga", 0.9991, 0.333, 0.5601], ["N", 0.0, 0.5, 0.5459], ["N", 0.1667, 0.8333, 0.5459], ["N", 0.0, 0.0, 0.5459], ["N", 0.1667, 0.3333, 0.5459], ["N", 0.3333, 0.6667, 0.5459], ["N", 0.3333, 0.1667, 0.5459], ["N", 0.5, 0.5, 0.5459], ["N", 0.6667, 0.8333, 0.5459], ["N", 0.5, 0.0, 0.5459], ["N", 0.6667, 0.3333, 0.5459], ["N", 0.8333, 0.6667, 0.5459], ["N", 0.8333, 0.1667, 0.5459], ["Ga", 0.0, 0.5, 0.5029], ["Ga", 0.1667, 0.8333, 0.5029], ["Ga", 0.0, 0.0, 0.5029], ["Ga", 0.1667, 0.3333, 0.5029], ["Ga", 0.3333, 0.6667, 0.5029], ["Ga", 0.3333, 0.1667, 0.5029], ["Ga", 0.5, 0.5, 0.5029], ["Ga", 0.6667, 0.8333, 0.5029], ["Ga", 0.5, 0.0, 0.5029], ["Ga", 0.6667, 0.3333, 0.5029], ["Ga", 0.8333, 0.6667, 0.5029], ["Ga", 0.8333, 0.1667, 0.5029], ["N", 0.1667, 0.6667, 0.4888], ["N", 0.3333, 1.0, 0.4888], ["N", 0.1667, 0.1667, 0.4888], ["N", 0.3333, 0.5, 0.4888], ["N", 0.5, 0.8333, 0.4888], ["N", 0.5, 0.3333, 0.4888], ["N", 0.6667, 0.6667, 0.4888], ["N", 0.8333, 1.0, 0.4888], ["N", 0.6667, 0.1667, 0.4888], ["N", 0.8333, 0.5, 0.4888], ["N", 0.0, 0.8333, 0.4888], ["N", 1.0, 0.3333, 0.4888], ["Ga", 0.1667, 0.6667, 0.4457], ["Ga", 0.3333, 1.0, 0.4457], ["Ga", 0.1667, 0.1667, 0.4457], ["Ga", 0.3333, 0.5, 0.4457], ["Ga", 0.5, 0.8333, 0.4457], ["Ga", 0.5, 0.3333, 0.4457], ["Ga", 0.6667, 0.6667, 0.4457], ["Ga", 0.8333, 1.0, 0.4457], ["Ga", 0.6667, 0.1667, 0.4457], ["Ga", 0.8333, 0.5, 0.4457], ["Ga", 0.0, 0.8333, 0.4457], ["Ga", 1.0, 0.3333, 0.4457], ["N", 0.0, 0.5, 0.4317], ["N", 0.1667, 0.8333, 0.4317], ["N", 0.0, 0.0, 0.4317], ["N", 0.1667, 0.3333, 0.4317], ["N", 0.3333, 0.6667, 0.4317], ["N", 0.3333, 0.1667, 0.4317], ["N", 0.5, 0.5, 0.4317], ["N", 0.6667, 0.8333, 0.4317], ["N", 0.5, 0.0, 0.4317], ["N", 0.6667, 0.3333, 0.4317], ["N", 0.8333, 0.6667, 0.4317], ["N", 0.8333, 0.1667, 0.4317], ["Ga", 0.0, 0.5, 0.3886], ["Ga", 0.1667, 0.8333, 0.3886], ["Ga", 0.0, 0.0, 0.3886], ["Ga", 0.1667, 0.3333, 0.3886], ["Ga", 0.3333, 0.6667, 0.3886], ["Ga", 0.3333, 0.1667, 0.3886], ["Ga", 0.5, 0.5, 0.3886], ["Ga", 0.6667, 0.8333, 0.3886], ["Ga", 0.5, 0.0, 0.3886], ["Ga", 0.6667, 0.3333, 0.3886], ["Ga", 0.8333, 0.6667, 0.3886], ["Ga", 0.8333, 0.1667, 0.3886], ["N", 0.1667, 0.6667, 0.3745], ["N", 0.3333, 1.0, 0.3745], ["N", 0.1667, 0.1667, 0.3745], ["N", 0.3333, 0.5, 0.3745], ["N", 0.5, 0.8333, 0.3745], ["N", 0.5, 0.3333, 0.3745], ["N", 0.6667, 0.6667, 0.3745], ["N", 0.8333, 1.0, 0.3745], ["N", 0.6667, 0.1667, 0.3745], ["N", 0.8333, 0.5, 0.3745], ["N", 0.0, 0.8333, 0.3745], ["N", 1.0, 0.3333, 0.3745], ["H", 0.3333, 1.0, 0.3521], ["H", 0.1667, 0.1667, 0.3521], ["H", 0.3333, 0.5, 0.3521], ["H", 0.5, 0.8333, 0.3521], ["H", 0.6667, 0.6667, 0.3521], ["H", 0.6667, 0.1667, 0.3521], ["H", 0.8333, 0.5, 0.3521], ["H", 0.0, 0.8333, 0.3521], ["H", 1.0, 0.3333, 0.3521], ["Ga", 0.0039, 0.5015, 0.9998], ["Ga", 0.1676, 0.8328, 0.9997], ["Ga", 0.0047, 0.0035, 0.0013], ["Ga", 0.1681, 0.3345, 0.9999], ["Ga", 0.3361, 0.6681, 0.0011], ["Ga", 0.3346, 0.1666, 0.9999], ["Ga", 0.5007, 0.5013, 0.9987], ["Ga", 0.6679, 0.833, 0.0], ["Ga", 0.5035, 0.0017, 0.9994], ["Ga", 0.6676, 0.3334, 0.0007], ["Ga", 0.8346, 0.6667, 1.0], ["Ga", 0.8358, 0.1687, 0.0009], ["N", 0.1694, 0.6672, 0.0144], ["N", 0.3353, 0.0001, 0.0134], ["N", 0.1702, 0.1684, 0.0146], ["N", 0.3355, 0.4997, 0.014], ["N", 0.5043, 0.8366, 0.0142], ["N", 0.5003, 0.3349, 0.0135], ["N", 0.6676, 0.6667, 0.0137], ["N", 0.835, 0.0, 0.0139], ["N", 0.6681, 0.1681, 0.0147], ["N", 0.8354, 0.5012, 0.014], ["N", 0.0006, 0.834, 0.0141], ["N", 0.0027, 0.335, 0.0142], ["Ga", 0.1669, 0.6666, 0.057], ["Ga", 0.3337, 0.9999, 0.0566], ["Ga", 0.1674, 0.1672, 0.0572], ["Ga", 0.3338, 0.4996, 0.0568], ["Ga", 0.5009, 0.8343, 0.057], ["Ga", 0.4999, 0.3338, 0.0567], ["Ga", 0.6667, 0.6665, 0.0568], ["Ga", 0.8333, 0.9998, 0.057], ["Ga", 0.6666, 0.1667, 0.0572], ["Ga", 0.8337, 0.5003, 0.0569], ["Ga", 1.0, 0.8332, 0.057], ["Ga", 0.0006, 0.3339, 0.057], ["N", 0.0, 0.5, 0.0712], ["N", 0.1667, 0.8333, 0.0712], ["N", 0.0, 0.0, 0.0712], ["N", 0.1667, 0.3333, 0.0712], ["N", 0.3333, 0.6667, 0.0712], ["N", 0.3333, 0.1667, 0.0712], ["N", 0.5, 0.5, 0.0712], ["N", 0.6667, 0.8333, 0.0712], ["N", 0.5, 0.0, 0.0712], ["N", 0.6667, 0.3333, 0.0712], ["N", 0.8333, 0.6667, 0.0712], ["N", 0.8333, 0.1667, 0.0712], ["Ga", 0.0, 0.5, 0.1142], ["Ga", 0.1667, 0.8333, 0.1142], ["Ga", 0.0, 0.0, 0.1142], ["Ga", 0.1667, 0.3333, 0.1142], ["Ga", 0.3333, 0.6667, 0.1142], ["Ga", 0.3333, 0.1667, 0.1142], ["Ga", 0.5, 0.5, 0.1142], ["Ga", 0.6667, 0.8333, 0.1142], ["Ga", 0.5, 0.0, 0.1142], ["Ga", 0.6667, 0.3333, 0.1142], ["Ga", 0.8333, 0.6667, 0.1142], ["Ga", 0.8333, 0.1667, 0.1142], ["N", 0.1667, 0.6667, 0.1283], ["N", 0.3333, 1.0, 0.1283], ["N", 0.1667, 0.1667, 0.1283], ["N", 0.3333, 0.5, 0.1283], ["N", 0.5, 0.8333, 0.1283], ["N", 0.5, 0.3333, 0.1283], ["N", 0.6667, 0.6667, 0.1283], ["N", 0.8333, 1.0, 0.1283], ["N", 0.6667, 0.1667, 0.1283], ["N", 0.8333, 0.5, 0.1283], ["N", 0.0, 0.8333, 0.1283], ["N", 1.0, 0.3333, 0.1283], ["Ga", 0.1667, 0.6667, 0.1714], ["Ga", 0.3333, 1.0, 0.1714], ["Ga", 0.1667, 0.1667, 0.1714], ["Ga", 0.3333, 0.5, 0.1714], ["Ga", 0.5, 0.8333, 0.1714], ["Ga", 0.5, 0.3333, 0.1714], ["Ga", 0.6667, 0.6667, 0.1714], ["Ga", 0.8333, 1.0, 0.1714], ["Ga", 0.6667, 0.1667, 0.1714], ["Ga", 0.8333, 0.5, 0.1714], ["Ga", 0.0, 0.8333, 0.1714], ["Ga", 1.0, 0.3333, 0.1714], ["N", 0.0, 0.5, 0.1854], ["N", 0.1667, 0.8333, 0.1854], ["N", 0.0, 0.0, 0.1854], ["N", 0.1667, 0.3333, 0.1854], ["N", 0.3333, 0.6667, 0.1854], ["N", 0.3333, 0.1667, 0.1854], ["N", 0.5, 0.5, 0.1854], ["N", 0.6667, 0.8333, 0.1854], ["N", 0.5, 0.0, 0.1854], ["N", 0.6667, 0.3333, 0.1854], ["N", 0.8333, 0.6667, 0.1854], ["N", 0.8333, 0.1667, 0.1854], ["Ga", 0.0, 0.5, 0.2285], ["Ga", 0.1667, 0.8333, 0.2285], ["Ga", 0.0, 0.0, 0.2285], ["Ga", 0.1667, 0.3333, 0.2285], ["Ga", 0.3333, 0.6667, 0.2285], ["Ga", 0.3333, 0.1667, 0.2285], ["Ga", 0.5, 0.5, 0.2285], ["Ga", 0.6667, 0.8333, 0.2285], ["Ga", 0.5, 0.0, 0.2285], ["Ga", 0.6667, 0.3333, 0.2285], ["Ga", 0.8333, 0.6667, 0.2285], ["Ga", 0.8333, 0.1667, 0.2285], ["N", 0.1667, 0.6667, 0.2426], ["N", 0.3333, 1.0, 0.2426], ["N", 0.1667, 0.1667, 0.2426], ["N", 0.3333, 0.5, 0.2426], ["N", 0.5, 0.8333, 0.2426], ["N", 0.5, 0.3333, 0.2426], ["N", 0.6667, 0.6667, 0.2426], ["N", 0.8333, 1.0, 0.2426], ["N", 0.6667, 0.1667, 0.2426], ["N", 0.8333, 0.5, 0.2426], ["N", 0.0, 0.8333, 0.2426], ["N", 1.0, 0.3333, 0.2426], ["H", 0.3333, 1.0, 0.265], ["H", 0.1667, 0.1667, 0.265], ["H", 0.3333, 0.5, 0.265], ["H", 0.5, 0.8333, 0.265], ["H", 0.6667, 0.6667, 0.265], ["H", 0.6667, 0.1667, 0.265], ["H", 0.8333, 0.5, 0.265], ["H", 0.0, 0.8333, 0.265], ["H", 1.0, 0.3333, 0.265], ["Zr", 0.4793, 0.6593, 0.9323], ["Zr", 0.2634, 0.1033, 0.8134], ["O", 0.6188, 0.5215, 0.7142], ["O", 0.5355, 0.1122, 0.7592], ["Mg", 0.8371, 0.3364, 0.9398], ["Zr", 0.6524, 0.664, 0.682], ["O", 0.953, 0.8159, 0.7645], ["O", 0.5274, 0.9897, 0.6584], ["O", 0.535, 0.8465, 0.9105], ["Zr", 0.477, 0.8192, 0.686], ["O", 0.8335, 0.4916, 0.9149], ["Zr", 0.6594, 0.479, 0.9309], ["O", 0.4031, 0.0276, 0.8983], ["O", 0.6442, 0.6354, 0.904], ["O", 0.0286, 0.0108, 0.6576], ["O", 0.2293, 0.8058, 0.7627], ["O", 0.1251, 0.8058, 0.6579], ["O", 0.3666, 0.6717, 0.9618], ["Zr", 0.6886, 0.3271, 0.7498], ["O", 0.2757, 0.1075, 0.8585], ["Mg", 0.9548, 0.0975, 0.8818], ["O", 0.5862, 0.427, 0.8566], ["O", 0.3497, 0.6825, 0.7977], ["O", 0.536, 0.615, 0.8338], ["O", 0.4793, 0.6502, 0.7079], ["O", 0.6329, 0.9759, 0.7099], ["O", 0.6648, 0.7619, 0.7594], ["O", 0.7736, 0.8331, 0.8167], ["O", 0.1348, 0.8802, 0.8315], ["Zr", 0.8672, 0.8665, 0.9354], ["O", 0.6173, 0.794, 0.6566], ["O", 0.3323, 0.1638, 0.9585], ["O", 0.5382, 0.4895, 0.6563], ["O", 0.4464, 0.1174, 0.7034], ["Mg", 0.8596, 0.037, 0.8085], ["O", 0.7167, 0.1887, 0.9089], ["O", 0.7464, 0.2953, 0.7917], ["O", 0.8142, 0.9769, 0.9094], ["O", 0.1528, 0.757, 0.8963], ["Zr", 0.1748, 0.1887, 0.6826], ["O", 0.6608, 0.3312, 0.9599], ["O", 0.8405, 0.5322, 0.7548], ["Zr", 0.058, 0.0179, 0.756], ["O", 0.031, 0.6599, 0.8003], ["O", 0.6778, 0.8336, 0.9579], ["Zr", 0.6906, 0.6349, 0.8597], ["O", 0.0825, 0.0472, 0.9006], ["O", 0.4831, 0.2334, 0.8185], ["O", 0.3198, 0.822, 0.7081], ["O", 0.8937, 0.4326, 0.8502], ["Zr", 0.0098, 0.3083, 0.7431], ["Zr", 0.2459, 0.7837, 0.8106], ["Mg", 0.7773, 0.6725, 0.7439], ["O", 0.8291, 0.6997, 0.6576], ["O", 0.1445, 0.8083, 0.9603], ["Mg", 0.0056, 0.3369, 0.6755], ["O", 0.1702, 0.319, 0.9599], ["O", 0.8156, 0.2473, 0.7298], ["O", 0.6177, 0.1524, 0.8511], ["O", 0.3478, 0.3184, 0.7083], ["Zr", 0.9355, 0.7894, 0.8115], ["O", 0.8785, 0.1314, 0.8459], ["O", 0.827, 0.169, 0.9608], ["Zr", 0.1971, 0.1949, 0.9351], ["O", 0.2251, 0.3691, 0.755], ["O", 0.757, 0.5824, 0.8143], ["Zr", 0.3554, 0.9966, 0.738], ["O", 0.9938, 0.5003, 0.9594], ["O", 0.8168, 0.8138, 0.7093], ["O", 0.0295, 0.7174, 0.7122], ["O", 0.8273, 0.1916, 0.6592], ["O", 0.0478, 0.027, 0.803], ["O", 0.1882, 0.4463, 0.8392], ["Zr", 0.8243, 0.2577, 0.8678], ["Zr", 0.1446, 0.6608, 0.6843], ["O", 0.3707, 0.9871, 0.8053], ["Zr", 0.0164, 0.6643, 0.9336], ["Mg", 0.8697, 0.4761, 0.8111], ["Zr", 0.6813, 0.0237, 0.9335], ["O", 0.0836, 0.5086, 0.7184], ["O", 0.0141, 0.5016, 0.6575], ["Zr", 0.5781, 0.7569, 0.798], ["O", 0.6154, 0.2682, 0.6537], ["O", 0.0639, 0.4584, 0.777], ["Zr", 0.4362, 0.4787, 0.7381], ["O", 0.2803, 0.3338, 0.9008], ["O", 0.0448, 0.2333, 0.7063], ["Zr", 0.0511, 0.6265, 0.7527], ["O", 0.5207, 0.519, 0.9575], ["O", 0.5458, 0.3898, 0.7642], ["O", 0.9055, 0.7865, 0.8576], ["O", 0.6453, 0.9695, 0.7985], ["Zr", 0.9921, 0.8444, 0.6846], ["O", 0.9523, 0.7844, 0.9105], ["O", 0.1192, 0.0138, 0.7125], ["Zr", 0.5263, 0.4309, 0.8093], ["Zr", 0.196, 0.4313, 0.8821], ["Zr", 0.5842, 0.1108, 0.8057], ["Zr", 0.512, 0.3216, 0.684], ["Zr", 0.6687, 0.1556, 0.6869], ["O", 0.0163, 0.0142, 0.96], ["Zr", 0.3627, 0.8284, 0.8906], ["O", 0.6811, 0.3338, 0.7052], ["O", 0.0012, 0.2943, 0.8943], ["O", 0.9185, 0.0898, 0.7601], ["Zr", 0.1001, 0.8966, 0.8778], ["O", 0.4552, 0.5435, 0.7817], ["O", 0.1538, 0.3224, 0.6553], ["Mg", 0.4826, 0.1479, 0.9372], ["O", 0.5217, 0.3044, 0.9094], ["O", 0.3521, 0.808, 0.849], ["O", 0.3323, 0.1976, 0.6566], ["O", 0.312, 0.684, 0.6579], ["Mg", 0.7468, 0.9371, 0.7363], ["O", 0.8325, 0.6687, 0.9583], ["O", 0.2582, 0.0795, 0.7649], ["O", 0.3059, 0.3122, 0.8106], ["Zr", 0.2466, 0.465, 0.7974], ["O", 0.5219, 0.0156, 0.9589], ["O", 0.3134, 0.6145, 0.9023], ["Zr", 0.4809, 0.2097, 0.8697]]}, "definitions": "The barrier for holes is the channel's valence edge less the insulator's, and that for electrons is the insulator's conduction edge less the channel's. By our own rule, the glass's valence edge passes over one filled level for every 20 anions, which in oxides usually puts it 0.2 to 0.7 eV under the highest, and with nitrogen can put it further. Its conduction edge passes over up to as many empty levels that are spread over fewer than ten atoms.", "run_times": ["r²SCAN and HSE06 on the channel's crystal (4 atoms): 11 s on 16 vCPUs (Intel Xeon).", "melt, quench and vibrations of the glass with PET-MAD, 6 runs (98 atoms): 1,348 to 2,539 s each on 4 vCPUs (AMD EPYC).", "r²SCAN relaxation of the glass in the DFT code, 6 runs (98 atoms): 128 to 372 s each on 16 vCPUs (AMD EPYC, Intel Xeon).", "levels of the glass in the DFT code, once with HSE06 and twice with dielectric-dependent PBE0, 6 runs (98 atoms): 221 to 658 s each on 16 vCPUs (AMD EPYC, Intel Xeon).", "melt and quench of the insulator on the channel with PET-MAD, 10 runs (289 atoms): 617 to 16,300 s each on 16 vCPUs (AMD EPYC, Intel Xeon).", "r²SCAN relaxation of the stack in the DFT code, 10 runs (379 atoms): 373 to 605 s each on 16 vCPUs (AMD EPYC, Intel Xeon)."]}